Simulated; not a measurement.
{"step": "O–H → bare O + H on a nearby anion", "site": "a dangling bond on O, backed by one Si", "place": "5.7 Å into the amorphous SiO₂ from interface 1, strained Si₀.₇₅Ge₀.₂₅(110) under SiO₂", "stack": "SiO₂ on strained Si₀.₇₅Ge₀.₂₅(110)", "series": ["the step X–H → bare X + H on a nearby anion (X is the site's own atom), at the dangling bonds in a stack of SiO₂ on strained Si₀.₇₅Ge₀.₂₅(110)", "X–H → bare X + H on a nearby anion (X is the site's own atom), at the dangling bond that H129 leaves in a stack of SiO₂ on Si(110), and in stacks of the same bonding, by the channel's share of Ge"], "model": "The clean cell has 231 atoms and is 10.9 × 11.5 Å in the plane. It repeats 19 Å of Si₀.₇₅Ge₀.₂₅ and 12 Å of amorphous SiO₂, with no vacuum. In the plane the Si₀.₇₅Ge₀.₂₅ has r²SCAN's lattice constant of Si (a = 5.444 Å). The alloy has its share of Ge in each plane, at random, but its atoms that bond to the film's anions are all Si, and so are those that bear H. Its band edges are those of a 16-atom cell, which in r²SCAN lay within 0.06 eV (about 10% of the gap) of the mean of six random 64-atom ones. The film is one small, fully bonded network of about 2.3 g/cm³, which stands in for the glass. The channel's atoms with one, two and three bonds to O number 10, 1 and 0 at interface 1, and 10, 0 and 0 at interface 2. The cell has the bonds of a model of SiO₂ on Si(110). That is one of 48 networks that were annealed by switching bonds under a model of springs, with six H atoms on chosen sorts of site. The learned potential PET-MAD relaxed the lowest, and r²SCAN chose among eight for a low energy, a clean gap, a small field in the channel and a usual density. The cell was aged until 47 anneals and pushes with PET-MAD proposed nothing that r²SCAN put 0.01 eV lower. r²SCAN then relaxed its atoms and its period. A real interface has many local structures, and this is only one.", "method": "Plane-wave PAW DFT in our DFT code, with waves that fade out about a cutoff of 510 eV and end at 561, the one k-point (¼, ¼, ¼) and 0.01 eV of Gaussian smearing. A model of springs sketched routes for this step, with its possible partners and the sides from which they meet. A learned potential followed those, and proposed 2 routes. The meta-GGA r²SCAN took a single point at each one's top, and relaxed the ends of each, with all atoms free in a fixed lattice. It ran a climbing-image nudged elastic band of five inner images on 1 of them. The screened hybrid HSE06 then relaxed that route's ends and band again. The values in the double range-separated hybrid HISS are single points on HSE06's structures. The values in the GGA RPBE are single points on r²SCAN's structures. The periodic images of each stage's fitted dipole are removed by this study's own model of layered dielectrics. Every functional's start, top and end were solved with a search for lower electronic states. This is one step at one site of one model, and another mechanism can be lower. The energies have no vibrations, tunnelling or temperature.", "known_errors": "Against 10 measured activation energies of H₂'s reaction with dangling bonds and of the H's loss, with zero-point terms, HSE06 was 0.35 eV off on average (16% of their size). That missed our marks, but beat predicting no change between like cases. The others' mean misses were: HISS 0.36 eV (17%), r²SCAN 0.39 eV (18%). At the Si and Ge of a channel, its barriers counted from H₂ in the gas were on average 0.33 eV too low (21%), and its energies to free an H atom 0.48 eV too high (18%). Some of the measured barriers count from H₂ dissolved in the oxide, which could move that first error by 0.1 eV (6%) either way. Those are all in Si, SiGe, SiC or SiO₂, and no other material's, passivant's or step's energy was checked. In 162 cases drawn at random, a wider search from another seed found a top over 0.1 eV lower in r²SCAN for 11, by up to 1.05 eV (65% of its barrier). In 124 cases, VASP's r²SCAN barrier on the same structures differed by 0.01 eV on average (0.9%).", "conventions": "The reaction energy is the end's less the start's. Each is this route's own local minimum, with the reactants or the products side by side, and their lowest form can lie well under it. Atoms keep their numbers in the clean stack, but for added ones and the site's own H, which follow those, and z runs across the layers. Each near atom is given in one periodic image, so a bond may cross the cell's edge. An IAO charge is an atom's charge in our DFT code's intrinsic atomic orbitals.", "bonds_in_HSE06": {"broken": ["O128–H232"], "formed": ["O160–H232"]}, "barrier_eV": {"HSE06": 2.56, "HISS": 2.72, "r²SCAN": 2.53, "RPBE": 2.37}, "reverse_barrier_eV": {"HSE06": 0.11, "HISS": 0.14, "r²SCAN": 0.13, "RPBE": 0.16}, "reaction_energy_eV": {"HSE06": 2.45, "HISS": 2.58, "r²SCAN": 2.4, "RPBE": 2.21}, "agreement_of_the_functionals": {"spread_of_the_barrier": "0.35 eV, or 14% of HSE06's barrier", "all_give_the_reaction_energy_one_sign": true}, "paths": {"HSE06": {"distance_along_it_angstrom": [0.0, 0.47, 1.07, 1.63, 2.14, 2.65, 3.33], "uncorrected_energy_eV": [0.0, 0.01, 0.07, 0.35, 1.23, 2.56, 2.45], "lengths_angstrom": {"O128–H232": [0.96, 0.96, 0.96, 0.97, 1.02, 1.59, 2.35], "O160–H232": [2.96, 2.78, 2.59, 2.14, 1.56, 1.07, 0.97]}}, "r²SCAN": {"distance_along_it_angstrom": [0.0, 0.65, 1.23, 1.96, 2.63, 3.09, 3.44], "uncorrected_energy_eV": [0.0, 0.02, 0.12, 0.79, 2.53, 2.42, 2.41], "lengths_angstrom": {"O128–H232": [0.96, 0.96, 0.96, 0.98, 1.6, 2.2, 2.4], "O160–H232": [2.97, 2.74, 2.5, 1.79, 1.07, 0.98, 0.98]}}}, "hydrogen's_vibrations_in_r²SCAN": {"moving_atoms_with_all_others_held": ["H232"], "harmonic_modes_per_cm": {"start": [286, 754, 3742], "top": ["318i", 853, 2300], "end": [399, 1088, 3477]}, "zero_point_energy_to_add_eV": {"barrier": {"H": -0.101, "D": -0.071}, "reverse_barrier": {"H": -0.112, "D": -0.079}, "reaction_energy": {"H": 0.011, "D": 0.008}}}, "rates": {"about": "Estimates as (kT/h) exp(−barrier/kT), with any zero-point term above, and with no entropy or tunnelling. They are for atoms that already lie as at that end, so the supply of a reactant isn't in them. A barrier under 0.15 eV has none, nor has a path with no top between its ends, or an end that is held or that lies over a dip. The isotope ratio is from the harmonic partition functions of the modes above. An error of 0.1 eV is a factor of 18 at 125 °C, and of 6 at 400 °C.", "forward at 125 °C": {"log10_per_second": {"HSE06": -18.2, "HISS": -20.2, "r²SCAN": -17.8, "RPBE": -15.8}, "spread_in_decades": 4.4, "rate_over_that_with_D_for_every_moving_H": 3.0}, "forward at 400 °C": {"log10_per_second": {"HSE06": -5.3, "HISS": -6.5, "r²SCAN": -5.0, "RPBE": -3.8}, "spread_in_decades": 2.7, "rate_over_that_with_D_for_every_moving_H": 2.2}}, "electrons_in_HSE06": {"gap of Si₀.₇₅Ge₀.₂₅, eV": 0.9, "start": {"iao_charges": {"H232": 0.42, "O128": -0.85, "O160": -0.93}}, "top": {"iao_charges": {"H232": 0.43, "O128": -1.0, "O160": -0.81}, "localised orbitals over the valence edge of Si₀.₇₅Ge₀.₂₅": [{"eV": -2.45, "spin": "both", "filling": 1.0, "largest_shares": {"O128": 0.28}}, {"eV": -2.45, "spin": "both", "filling": 1.0, "largest_shares": {"O128": 0.46}}]}, "end": {"iao_charges": {"H232": 0.45, "O128": -1.02, "O160": -0.77}, "localised orbitals over the valence edge of Si₀.₇₅Ge₀.₂₅": [{"eV": -2.14, "spin": "both", "filling": 1.0, "largest_shares": {"O128": 0.76}}, {"eV": -1.94, "spin": "both", "filling": 1.0, "largest_shares": {"O128": 0.8}}]}}, "ends_in_HSE06": {"start": [{"atom": "H232", "bonds_angstrom": {"O128": 0.956}}, {"atom": "O128", "bonds_angstrom": {"H232": 0.956, "Si140": 1.614}, "bond_angles_degrees": [122.5]}, {"atom": "O160", "bonds_angstrom": {"Si150": 1.6, "Si140": 1.618}, "bond_angles_degrees": [153.5]}], "end": [{"atom": "H232", "bonds_angstrom": {"O160": 0.974}}, {"atom": "O128", "bonds_angstrom": {"Si140": 1.522}}, {"atom": "O160", "bonds_angstrom": {"H232": 0.974, "Si150": 1.693, "Si140": 1.885}, "bond_angles_degrees": [97.4, 114.5, 144.8]}]}, "near_atoms_in_HSE06_angstrom": {"start": {"H232": [-1.7, 0.2, 1.01], "O160": [1.13, 0.3, 0.16], "O128": [-1.3, 1.06, 1.02], "Si140": [0.3, 1.27, 1.15], "Si150": [2.35, -0.65, -0.21], "O178": [-0.1, -2.04, 2.04], "O165": [2.01, -2.12, 0.4], "O167": [0.58, 2.79, 0.64], "O228": [-1.02, 0.26, -2.84], "O215": [0.79, 1.03, 2.68], "O222": [-0.14, 2.47, -1.87], "O171": [2.54, -0.77, -1.82], "Si131": [1.51, -2.29, 1.93], "Si156": [-0.03, 3.53, -0.67], "Si154": [-0.33, 1.66, -3.25], "O210": [3.74, -0.09, 0.43], "O203": [2.27, -1.15, 2.76], "Si134": [-1.29, -1.96, 3.12], "Si147": [1.98, 0.28, 3.46], "O225": [-2.69, -1.85, 2.32], "O187": [-1.09, -0.68, 4.08], "O191": [-1.4, 4.24, -0.19], "O163": [-4.56, -0.13, -0.16]}, "top, those over 0.1 Å from the start": {"H232": [0.0, 0.0, 0.0], "O160": [1.03, 0.26, 0.08], "O128": [-1.14, 0.7, 0.85], "Si140": [0.19, 1.36, 1.26], "O215": [0.84, 1.12, 2.71], "O210": [3.64, 0.0, 0.43]}, "end, those over 0.1 Å from the start": {"H232": [0.17, -0.04, -0.45], "O160": [0.96, 0.26, 0.04], "O128": [-1.36, 0.97, 1.04], "Si140": [0.08, 1.38, 1.28], "O228": [-0.94, 0.23, -2.79], "O210": [3.6, 0.06, 0.44], "O163": [-4.68, -0.11, -0.17]}}, "run_times": ["r²SCAN relaxation in our DFT code (231 atoms): 51 s on 16 vCPUs (AMD EPYC).", "r²SCAN single point with a search for lower states in our DFT code, 4 runs (231 atoms): 148 to 540 s each on 16 vCPUs (AMD EPYC, Intel Xeon).", "sketches of the reaction's routes from a model of springs: 5 s on 2 vCPUs (AMD EPYC).", "searches for saddles and their ends with a learned potential, and not DFT (231 atoms): 13 s on one shared H100.", "r²SCAN single point in our DFT code, 2 runs (231 atoms): 41 to 63 s each on 16 vCPUs (AMD EPYC).", "r²SCAN relaxation of a reaction's end in our DFT code, 4 runs (231 atoms): 76 to 135 s each on 16 vCPUs (AMD EPYC, AMD EPYC 9755).", "r²SCAN elastic band in our DFT code (231 atoms): 1,921 s on 16 vCPUs (Intel Xeon).", "HSE06 relaxation in our DFT code (231 atoms): 279 s on 16 vCPUs (AMD EPYC).", "HSE06 single point with a search for lower states in our DFT code (231 atoms): 31 s on one H200.", "HSE06 relaxation of a reaction's end in our DFT code, 2 runs (231 atoms): 357 to 401 s each on 16 vCPUs (Intel Xeon, Intel Xeon 6975P-C).", "HSE06 elastic band in our DFT code (231 atoms): 1,937 s on 32 vCPUs (AMD EPYC).", "HSE06 single point with a search for lower states in our DFT code, 3 runs (231 atoms): 578 to 704 s each on 32 vCPUs (AMD EPYC, Intel Xeon).", "HISS single point with a search for lower states in our DFT code, 3 runs (231 atoms): 948 to 1,927 s each on 32 vCPUs (Intel Xeon).", "HISS single point with a search for lower states in our DFT code (231 atoms): 48 s on one H200.", "RPBE single point with a search for lower states in our DFT code, 4 runs (231 atoms): 100 to 148 s each on 16 vCPUs (AMD EPYC).", "r²SCAN displacements of hydrogen in our DFT code, 3 runs (231 atoms): 120 to 167 s each on 16 vCPUs (AMD EPYC)."]}